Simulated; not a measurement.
{"formula": "AgClF2", "space_group": "P-1", "property": "band gap", "method": {"name": "HSE06, without phonons or spin–orbit coupling", "program": "dft", "known_error": "We have no test on such magnets, and in our tests on 44 magnetic insulators of 3d metals HSE06 missed the measured gap by 0.7 eV on average."}, "notes": ["HSE06's band edges were sought on its k-mesh, at points where the ground state's bands lie at or near their edges, and where its own levels pointed to a narrower gap. So a place that symmetry doesn't fix is usually taken from those bands, and is only rough.", "Coordinates of k are in the reciprocal axes of the conventional cell.", "The remaining notes are on the crystal's structure and ground state.", "r²SCAN+rVV10 can choose the wrong magnetic order, or give one to a crystal that really has none."], "values": {"band_gap_eV": 1.98, "gap_type": "indirect", "valence_top_at": "near k = (0.17, 0.5, −0.33)", "conduction_bottom_at": "zone-boundary point k = (0.5, 0, −0.5)", "least_direct_gap_eV": 2.04, "least_direct_gap_at": "near k = (0.2, 0.36, −0.7)", "sizes_of_the_largest_moments_within_atomic_spheres_μB": {"Ag": 0.6}}, "structure": {"cell": {"a": 3.76, "b": 6.024, "c": 7.694, "alpha": 107.32, "beta": 101.09, "gamma": 98.03}, "sites": [["Ag", "2i", 0.2453, 0.2458, 0.4901], ["Cl", "2i", 0.3969, 0.906, 0.0727], ["F", "2i", 0.1469, 0.8684, 0.3764], ["F", "2i", 0.3501, 0.6136, 0.6277]], "relaxed_in": "r²SCAN+rVV10", "starting_structure": "a calculated one from the Alexandria database"}, "ground_state": {"method": "r²SCAN+rVV10", "program": "dft", "energy_above_hull_meV_per_atom": 104, "band_gap_eV": 0.79, "magnetic_order": "antiferromagnetic"}, "run_times": {"this_property": ["HSE06 single point with band energies (8 atoms, 72 k-points, bands at 7 k-points, spin-polarised): 56 s on 16 vCPUs (Intel Xeon)."]}}